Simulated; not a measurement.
{"formula": "LiMnAs", "space_group": "P4/nmm", "property": "electric field gradients and quadrupole couplings", "method": {"name": "r²SCAN", "program": "dft", "known_error": "In our tests on 74 crystals, none a known magnet or with a U, 83 quadrupole couplings lay typically 10% from the measured ones, but small ones can be far off, and in four salts with nearly degenerate d orbitals Fe's Mössbauer splittings were mostly 1.6 to 3 times too large."}, "notes": ["The gradients are for atoms at rest. Vzz is the tensor's principal value of largest size. A coupling is the size of eQVzz/h, for the isotope's tabulated quadrupole moment Q (Stone, IAEA, INDC(NDS)-0833, 2021).", "The gradients are those of the magnetic state, whose order, uneven filling of the orbitals or slight distortion can give a site a gradient or an asymmetry that the structure's symmetry forbids. Where it makes a site's atoms differ, the largest is given. An NQR line leaves out the hyperfine field of that order, which would split it.", "The remaining notes are on the crystal's structure and ground state.", "r²SCAN can choose the wrong magnetic order, or give one to a crystal that really has none."], "caution": "The crystal's structure or ground state is in some doubt; see the notes after the results.", "structure": {"origin_choice": 2, "cell": {"a": 4.218, "c": 6.122}, "sites": [["Li", "2a", 0.75, 0.25, 0], ["Mn", "2b", 0.75, 0.25, 0.5], ["As", "2c", 0.25, 0.25, 0.2617]], "relaxed_in": "r²SCAN", "starting_structure": "a measured one from the Crystallography Open Database"}, "values": {"sites": {"Li": {"Vzz_1e21_V_per_m2": -0.023, "asymmetry": 0.0, "isotope": "7Li", "quadrupole_coupling_size_MHz": 0.022, "highest_NQR_line_MHz": 0.011}, "Mn": {"Vzz_1e21_V_per_m2": 1.76, "asymmetry": 0.0, "isotope": "55Mn", "quadrupole_coupling_size_MHz": 14.0, "highest_NQR_line_MHz": 4.21}, "As": {"Vzz_1e21_V_per_m2": -1.83, "asymmetry": 0.0, "Vzz_axis": "along c", "isotope": "75As", "quadrupole_coupling_size_MHz": 13.8, "highest_NQR_line_MHz": 6.89}}}, "ground_state": {"method": "r²SCAN", "program": "dft", "energy_above_hull_meV_per_atom": 0, "magnetic_order": "antiferromagnetic"}, "notes_on_the_results": {"notes": ["By Löwdin's projections, As's p orbital along the axis of Vzz holds 1.58 electrons, and the two across it 1.54 each on average. These counts move charge from anions to cations, so they compare only between sites with like neighbours, and to about 0.03 electron. In our tests an imbalance of under 0.2 electron followed the gradient poorly.", "The remaining notes are on the crystal's structure and ground state.", "Without a U, the gap in r²SCAN of a compound with moments on an open d shell can be several times too narrow."]}, "run_times": {"this_property": ["r²SCAN single point with electric field gradients (12 atoms, 243 k-points, spin-polarised): 15 s on 4 vCPUs (AMD EPYC).", "r²SCAN single point (12 atoms, 243 k-points, spin-polarised): 20 s on 4 vCPUs (AMD EPYC).", "Together these used 2.3 vCPU-minutes."]}}